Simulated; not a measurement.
{"formula": "C5H8N2", "space_group": "P2_1/c", "property": "band gap under pressure", "method": {"name": "r²SCAN+rVV10, from cells of slightly less and more volume with the shape and atoms relaxed, at 0 K", "program": "dft", "known_error": "In our tests of r²SCAN on nine mostly stiff crystals without moments, the gap's dE/d ln V was on average 1.0 eV from the measured one and its dE/dP 7 meV per GPa, though a soft crystal's error per GPa can be many times that."}, "notes": ["Its molecules, chains or layers are only weakly bound to one another, so the modulus, and any slope per GPa, is rough.", "The remaining notes are on the crystal's structure and ground state.", "In a crystal of molecules, the gap in r²SCAN+rVV10 was typically 35 to 45% narrower than by G₀W₀ in our tests."], "caution": "Some of these results are doubtful; see the notes after them.", "structure": {"cell": {"a": 8.054, "b": 7.15, "c": 11.16, "beta": 127.04}, "sites": [["C", "4e", 0.1232, 0.1676, 0.1893], ["C", "4e", 0.1637, 0.2224, 0.0915], ["C", "4e", 0.2479, 0.0535, 0.7554], ["C", "4e", 0.3081, 0.519, 0.0642], ["C", "4e", 0.3245, 0.6295, 0.3327], ["H", "4e", 0.0586, 0.0372, 0.1928], ["H", "4e", 0.1453, 0.158, -0.0034], ["H", "4e", 0.2032, 0.6384, 0.0107], ["H", "4e", 0.223, 0.7441, 0.2603], ["H", "4e", 0.3018, 0.0633, 0.4796], ["H", "4e", 0.3289, 0.6275, 0.4321], ["H", "4e", 0.4811, 0.6589, 0.3679], ["H", "4e", 0.4668, 0.5688, 0.1476], ["N", "4e", 0.1757, 0.1922, 0.7908], ["N", "4e", 0.2437, 0.0996, 0.6353]], "relaxed_in": "r²SCAN+rVV10", "starting_structure": "a measured one from the Crystallography Open Database"}, "values": {"gap_slope_with_pressure_meV_per_GPa": -93.6, "gap_slope_with_log_volume_eV": 1.05, "least_direct_gap_slope_with_log_volume_eV": 0.65, "hydrostatic_bulk_modulus_GPa": 11.2}, "ground_state": {"method": "r²SCAN+rVV10", "program": "dft", "energy_above_hull_meV_per_atom": 145, "band_gap_eV": 4.81, "magnetic_order": "none"}, "notes_on_the_results": {"notes": ["With 2% less and more volume (steps of 0.02 in ln V), and the shape and atoms relaxed, the pressure changes by +0.24 and −0.21 GPa, which is a bulk modulus of 11.2 GPa. Each 1% of volume changes a by 0.27%, b by 0.44% and c by 0.17%, and the angles too.", "The r²SCAN+rVV10 gap changes by −22 meV when squeezed and by +20 meV when stretched, so dE/d ln V is 1.05 eV and dE/dP is −93.6 meV per GPa.", "The least direct gap changes by −14 meV when squeezed and by +12 meV when stretched, so its dE/d ln V is 0.65 eV and its dE/dP is −58.1 meV per GPa.", "A slope of under 1 eV in the volume is within the method's error, so even its sign is unsure.", "The remaining notes are on the crystal's structure and ground state.", "Its volume ends 6% smaller than in the measured structure from which it began. The calculation leaves out thermal and zero-point expansion."]}, "run_times": {"this_property": ["r²SCAN+rVV10 relaxation in a fixed cell, 9 runs (60 atoms, 80 k-points): from 13 s (1 step) to 63 s (8 steps) on 16 vCPUs, summing to 5.6 min.", "r²SCAN+rVV10 single point with band energies, 3 runs (60 atoms, 24 k-points): from 12 s (bands at 34 k-points) to 13 s (bands at 47 k-points) on 16 vCPUs (AMD EPYC), summing to 37 s.", "Together these used 99 vCPU-minutes."]}}